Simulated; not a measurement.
{"formula": "Y2Zn2Al", "space_group": "Immm", "property": "electric field gradients and quadrupole couplings", "method": {"name": "r²SCAN", "program": "dft", "known_error": "In our tests on 74 crystals, 83 quadrupole couplings of various elements lay typically 10% from the measured ones, and within 25% four times in five, though small ones can be far off."}, "notes": ["The gradients are for atoms at rest. Vzz is the tensor's principal value of largest size. A coupling is the size of eQVzz/h, for the isotope's tabulated quadrupole moment Q (Stone, IAEA, INDC(NDS)-0833, 2021)."], "caution": "Some of these results are doubtful; see the notes after them.", "values": {"sites": {"Y": {"Vzz_1e21_V_per_m2": 2.86, "asymmetry": 0.48}, "Zn": {"Vzz_1e21_V_per_m2": 2.44, "asymmetry": 0.86, "isotope": "67Zn", "quadrupole_coupling_size_MHz": 7.21, "highest_NQR_line_MHz": 1.95}, "Al": {"Vzz_1e21_V_per_m2": -0.42, "asymmetry": 0.39, "Vzz_axis": "along b", "isotope": "27Al", "quadrupole_coupling_size_MHz": 1.5, "highest_NQR_line_MHz": 0.438}}}, "structure": {"cell": {"a": 4.251, "b": 5.531, "c": 9.102}, "sites": [["Y", "4i", 0, 0, 0.2949], ["Zn", "4g", 0, 0.2714, 0], ["Al", "2b", 0, 0.5, 0.5]], "relaxed_in": "r²SCAN", "starting_structure": "a calculated one from the Alexandria database"}, "ground_state": {"method": "r²SCAN", "program": "dft", "energy_above_hull_meV_per_atom": 34, "magnetic_order": "none"}, "notes_on_the_results": {"notes": ["By Löwdin's projections, Al's p orbital along the axis of Vzz holds 1.07 electrons, and the two across it 1.05 each on average. These counts move charge from anions to cations, so they compare only between sites with like neighbours, and to about 0.03 electron. In our tests an imbalance of under 0.2 electron followed the gradient poorly.", "At Y and Zn, a coarser mesh of k-points may change the gradient by up to a quarter, or by 0.04 × 10²¹ V/m² where it is small.", "Where the asymmetry is near 1, Vzz's sign and axis say little."]}, "run_times": {"this_property": ["r²SCAN single point with electric field gradients (5 atoms, 3,645 k-points): 19 s on 16 vCPUs (Intel Xeon).", "r²SCAN single point with electric field gradients (5 atoms, 1,944 k-points): 30 s on 4 vCPUs (Intel Xeon).", "r²SCAN single point (5 atoms, 864 k-points): 23 s on 4 vCPUs (Intel Xeon).", "Together these used 8.6 vCPU-minutes."]}}